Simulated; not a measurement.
{"formula": "CuNi2TeO6", "space_group": "P1", "property": "magnetic ordering temperature, exchange couplings and magnons", "method": {"name": "r²SCAN+U (U = 3 eV on Cu and 2.4 eV on Ni) fit to collinear orders' energies, with a classical Monte Carlo", "program": "The DFT code and UppASD 6.0.2", "known_error": "On oxides and fluorides with a U it was mostly too low, and came within a quarter of the measured ordering temperature for 7 of 9 in our first test but only 1 of 11 in a second, where it gave 0.1 to 2 times the measured one, and it was far too high for a ferromagnetic iodide."}, "notes": ["These values belong to the calculated collinear order, which may well not be the real one, and another order would have others.", "The couplings are from the energies of collinear orders, with the relaxed crystal held. 85 runs were made, in cells of up to 20 atoms. The k-meshes have 48 to 80 points.", "Without a U, this fit gave KCuF₃ five times its measured temperature, so with spins on Cu its temperatures may be far too high.", "The model leaves out anisotropy, which can hold a collinear order against a small gain.", "The Curie–Weiss temperature is much rougher than an ordering temperature, and can have the wrong sign where couplings compete.", "A coupling's neighbours are the number of such pairs that an atom of its first site has, on average.", "With a U the couplings and magnons may still be too strong. Classical spins order too low, which can hide that in the temperature.", "An element's sites are numbered as they come in the structure.", "The values leave out spin–orbit coupling.", "The remaining notes are on the crystal's structure and ground state.", "In our tests on ten oxides and oxychlorides of divalent Cu, the gap in r²SCAN with a U missed measured ones by 0.4 eV on average, and was from 1.0 too narrow to 0.4 too wide.", "r²SCAN+U can choose the wrong magnetic order, or give one to a crystal that really has none.", "Where Cu is beyond divalent, the gap and the moments can be false: r²SCAN with a U gave both to LaCuO₃, whose films are paramagnetic metals (Wang et al., arXiv:2504.07369, 2025)."], "caution": "Some of these results are doubtful; see the notes after them.", "values": {"curie_temperature_K": null, "mean_field_temperature_K": null, "curie_weiss_temperature_K": -66, "model_keeps_the_order": false, "magnon_bandwidth_meV": null, "mean_spins_with_what_they_induce_μB": {"Cu": 1.0, "Ni1": 2.0, "Ni2": 2.0}, "chief_couplings": [{"pair": "Cu–Ni1", "distance_Å": 2.83, "neighbours": 1, "spins": "opposed", "J_meV": 2.53}, {"pair": "Cu–Ni1", "distance_Å": 3.43, "neighbours": 1, "spins": "opposed", "J_meV": -2.14}, {"pair": "Cu–Ni1", "distance_Å": 3.48, "neighbours": 1, "spins": "opposed", "J_meV": -0.98}, {"pair": "Cu–Ni1", "distance_Å": 3.51, "neighbours": 1, "spins": "opposed", "J_meV": 0.08}, {"pair": "Cu–Ni1", "distance_Å": 5.73, "neighbours": 1, "spins": "opposed", "J_meV": 0.3}, {"pair": "Cu–Ni1", "distance_Å": 5.73, "neighbours": 1, "spins": "opposed", "J_meV": 0.08}, {"pair": "Cu–Ni1", "distance_Å": 5.73, "neighbours": 1, "spins": "opposed", "J_meV": 0.01}, {"pair": "Cu–Ni1", "distance_Å": 6.11, "neighbours": 1, "spins": "opposed", "J_meV": -4.38}, {"pair": "Cu–Ni2", "distance_Å": 2.98, "neighbours": 1, "spins": "parallel", "J_meV": 0.89}, {"pair": "Cu–Ni2", "distance_Å": 3.01, "neighbours": 1, "spins": "parallel", "J_meV": 1.49}, {"pair": "Cu–Ni2", "distance_Å": 3.1, "neighbours": 1, "spins": "parallel", "J_meV": 1.96}, {"pair": "Cu–Ni2", "distance_Å": 4.0, "neighbours": 1, "spins": "parallel", "J_meV": -0.09}, {"pair": "Cu–Ni2", "distance_Å": 5.84, "neighbours": 1, "spins": "parallel", "J_meV": -1.02}, {"pair": "Cu–Ni2", "distance_Å": 5.89, "neighbours": 1, "spins": "parallel", "J_meV": -0.53}, {"pair": "Cu–Ni2", "distance_Å": 6.26, "neighbours": 1, "spins": "parallel", "J_meV": -0.88}, {"pair": "Ni1–Ni2", "distance_Å": 3.62, "neighbours": 1, "spins": "opposed", "J_meV": -1.91}, {"pair": "Ni1–Ni2", "distance_Å": 3.62, "neighbours": 1, "spins": "opposed", "J_meV": 0.57}, {"pair": "Ni1–Ni2", "distance_Å": 3.71, "neighbours": 1, "spins": "opposed", "J_meV": -2.93}, {"pair": "Ni1–Ni2", "distance_Å": 3.79, "neighbours": 1, "spins": "opposed", "J_meV": -5.15}, {"pair": "Ni1–Ni2", "distance_Å": 3.82, "neighbours": 1, "spins": "opposed", "J_meV": -2.6}, {"pair": "Ni1–Ni2", "distance_Å": 4.01, "neighbours": 1, "spins": "opposed", "J_meV": -4.5}, {"pair": "Ni1–Ni2", "distance_Å": 6.28, "neighbours": 1, "spins": "opposed", "J_meV": -0.82}, {"pair": "Ni1–Ni2", "distance_Å": 6.34, "neighbours": 1, "spins": "opposed", "J_meV": -0.07}, {"pair": "Cu–Cu", "distance_Å": 5.02, "neighbours": 2, "spins": "parallel", "J_meV": 0.3}, {"pair": "Cu–Cu", "distance_Å": 5.16, "neighbours": 2, "spins": "parallel", "J_meV": 0.04}, {"pair": "Cu–Cu", "distance_Å": 5.21, "neighbours": 2, "spins": "parallel", "J_meV": -0.09}, {"pair": "Cu–Cu", "distance_Å": 5.38, "neighbours": 2, "spins": "parallel", "J_meV": 0.28}, {"pair": "Cu–Cu", "distance_Å": 5.51, "neighbours": 2, "spins": "parallel", "J_meV": 0.13}, {"pair": "Cu–Cu", "distance_Å": 5.61, "neighbours": 2, "spins": "parallel", "J_meV": 0.09}, {"pair": "Cu–Cu", "distance_Å": 7.33, "neighbours": 2, "spins": "parallel", "J_meV": -0.05}, {"pair": "Ni1–Ni1", "distance_Å": 5.02, "neighbours": 2, "spins": "parallel", "J_meV": -0.1}, {"pair": "Ni1–Ni1", "distance_Å": 5.16, "neighbours": 2, "spins": "parallel", "J_meV": -0.03}, {"pair": "Ni1–Ni1", "distance_Å": 5.21, "neighbours": 2, "spins": "parallel", "J_meV": -0.21}, {"pair": "Ni1–Ni1", "distance_Å": 5.51, "neighbours": 2, "spins": "parallel", "J_meV": 0.05}, {"pair": "Ni1–Ni1", "distance_Å": 7.33, "neighbours": 2, "spins": "parallel", "J_meV": 0.03}, {"pair": "Ni2–Ni2", "distance_Å": 5.02, "neighbours": 2, "spins": "parallel", "J_meV": 0.03}, {"pair": "Ni2–Ni2", "distance_Å": 5.16, "neighbours": 2, "spins": "parallel", "J_meV": 0.08}, {"pair": "Ni2–Ni2", "distance_Å": 5.21, "neighbours": 2, "spins": "parallel", "J_meV": 0.06}, {"pair": "Ni2–Ni2", "distance_Å": 5.38, "neighbours": 2, "spins": "parallel", "J_meV": -0.09}, {"pair": "Ni2–Ni2", "distance_Å": 5.51, "neighbours": 2, "spins": "parallel", "J_meV": -0.18}, {"pair": "Ni2–Ni2", "distance_Å": 5.61, "neighbours": 2, "spins": "parallel", "J_meV": -0.38}]}, "structure": {"cell": {"a": 5.024, "b": 5.158, "c": 5.383, "alpha": 63, "beta": 89.46, "gamma": 61.53}, "sites": [["Cu", "1a", 0, 0, 0], ["Ni", "1a", 0.2079, 0.5822, 0.6095], ["Ni", "1a", 0.7248, 0.5607, 0.1355], ["Te", "1a", 0.5158, 0.9721, 0.5338], ["O", "1a", 0.1368, 0.0794, 0.3178], ["O", "1a", 0.3035, 0.0889, 0.809], ["O", "1a", 0.4403, 0.4218, 0.3414], ["O", "1a", 0.5939, 0.5179, 0.7963], ["O", "1a", 0.7919, 0.8025, 0.3174], ["O", "1a", 0.9041, 0.7912, 0.8115]], "relaxed_in": "r²SCAN+U (U = 3 eV on Cu and 2.4 eV on Ni)", "starting_structure": "a calculated one from the Alexandria database"}, "ground_state": {"method": "r²SCAN+U", "program": "dft", "energy_above_hull_meV_per_atom": 26, "magnetic_order": "ferrimagnetic", "kind_of_order_is_decided_in_this_method": false}, "notes_on_the_results": {"notes": ["They are fitted to E = −Σ J e·e over pairs of unit vectors, so a positive J favours parallel spins. There are 45 couplings, out to 7.3 Å, which take in those of longer bonds. Of the couplings, 4 are too small to tell from none, and taken as none. The fit has no separate term for 22 bonds within that reach, the shortest at 5.81 Å, so their couplings are either missing or taken in by others. The fit misses the energies by 0.02 meV per spin, where those energies span 15 meV per spin.", "All of one atom's couplings add up to: Cu +7.69, Ni1 +21.4, Ni2 +18.2 meV. In such a sum each counts as positive where it favours this order. In the model, parallel spins lie 15 meV per spin above this order, with the structure held.", "Cooled in UppASD, the model ends in a spiral or canted state, 0.74 meV per spin below this order. That gain is 8.6% of the cooled state's energy. In that state the Cu–Ni1 pairs at 2.83 Å that are opposed in this order have a mean cosine of +0.63, and the Ni1–Ni2 pairs at 3.62 Å that are opposed in this order have a mean cosine of +0.03.", "In a classical Monte Carlo (UppASD) the cooled state orders at 37 K, against 70 K in mean field. Since that state isn't the collinear order that was calculated, neither of its temperatures is given as a value. In a ferrimagnet the Curie–Weiss temperature describes only the susceptibility far above the transition, and says little about the transition itself.", "With the same couplings, quantum spins that all had one S would have mean-field and Curie–Weiss temperatures (S + 1)/S times as large as these classical ones. But the model's moments differ in size, and if the real spins do too, no such factor holds.", "The remaining notes are on the crystal's structure and ground state.", "The magnetic order is undecided, since the lowest states are too close to rank with confidence.", "The gap depends on the order: in r²SCAN+U and on the same k-points, another state, with opposed spins and no net moment, has a gap that is 0.11 eV wider."]}, "run_times": {"this_property": ["r²SCAN+U single point, 4 runs (10 atoms, 80 k-points, spin-polarised): 23 to 26 s each on 4 vCPUs (AMD EPYC), summing to 99 s.", "r²SCAN+U single point, 81 runs (20 atoms, spin-polarised): from 11 s to 36 s (both of those: 60 k-points) on 16 vCPUs (AMD EPYC), summing to 29 min.", "UppASD, classical Heisenberg Monte Carlo temperature scan with the model's ground state (3 spins and 41 couplings per cell, supercells of some thousands of spins): 71 s on 16 vCPUs (AMD EPYC).", "Together these used 8.1 vCPU-hours."]}}